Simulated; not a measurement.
{"formula": "Au6AlBi", "space_group": "P4/mmm", "property": "plasma frequency and Fermi velocity", "method": {"name": "r²SCAN", "program": "The DFT code and BoltzTraP2 26.3.1", "known_error": "In our tests on 28 metals, its plasma frequencies missed the measured ones by 13% in the median and were mostly too high, most of all in the magnets Fe and FeSn, at 1.7 and 2.6 times the measured."}, "notes": ["BoltzTraP2 interpolated the bands from 780 irreducible k-points. The sums over the Fermi surface are at 300 K, without spin–orbit coupling. The plasma frequency is Drude's, unscreened. All electrons are taken to have one mean free path λ, which isn't calculated. Correlations that make electrons heavier are left out."], "structure": {"cell": {"a": 3.946, "c": 10.352}, "sites": [["Au", "2g", 0, 0, 0.3676], ["Au", "4i", 0, 0.5, 0.1658], ["Al", "1c", 0.5, 0.5, 0], ["Bi", "1d", 0.5, 0.5, 0.5]], "relaxed_in": "r²SCAN", "starting_structure": "a calculated one from the Alexandria database"}, "values": {"plasma_frequency_eV": 5.18, "rms_fermi_velocity_1e5_m_per_s": 7.97, "resistivity_times_mean_free_path_1e-16_ohm_m2": 15.9, "lowest_plasma_frequency_eV": 5.01, "highest_plasma_frequency_eV": 5.27, "resistivity_times_mean_free_path_along_best_axis_1e-16_ohm_m2": 15.2, "resistivity_times_mean_free_path_along_worst_axis_1e-16_ohm_m2": 17.4}, "ground_state": {"method": "r²SCAN", "program": "dft", "energy_above_hull_meV_per_atom": 47, "magnetic_order": "none"}, "notes_on_the_results": {"notes": ["The plasma frequency is 5.27 eV in the ab plane and 5.01 along c, with a root mean square of 5.18. On their own k-mesh, these sums have 0.33 states per eV and atom at the Fermi level.", "The resistivity times λ is 15.2 × 10⁻¹⁶ Ω m² in the ab plane and 17.4 along c, with a harmonic mean of 15.9."]}, "run_times": {"this_property": ["r²SCAN single point with band energies, 2 runs (8 atoms, 294 k-points): 17 s (bands at 140 k-points) and 18 s (bands at 56 k-points) on 4 vCPUs (AMD EPYC).", "r²SCAN single point with band energies, 5 runs (8 atoms, 294 k-points): from 11 s (bands at 315 k-points) to 17 s (bands at 780 k-points) on 16 vCPUs (AMD EPYC), summing to 66 s.", "BoltzTraP2, band interpolation and Boltzmann transport, 4 runs (8 atoms, 5 bands): from 19 s (56 irreducible k-points) to 32 s (780 irreducible k-points) on 4 vCPUs (AMD EPYC), summing to 1.7 min.", "Together these used 27 vCPU-minutes."]}}